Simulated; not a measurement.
{"formula": "Cs2ZnOs(CN)6", "space_group": "Fm-3m", "property": "relaxed structure and formation energy", "method": {"name": "r²SCAN", "program": "dft", "known_error": "On compounds other than oxides and halides in our tests, it missed measured formation enthalpies by 0.06 eV per atom and volumes by 1.6% on average. Its competing phases and elements may have used one too. Put on one zero, their energies agreed within 0.13 meV per atom in nine of ten, but about one magnetic run in fifty ended in another state."}, "notes": ["A learned potential took the relaxation's first steps, and DFT finished it. No distortion of lower symmetry was looked for, except any that an order of spins or orbitals brings, so the crystal may be unstable against one.", "The values with spin–orbit coupling rest on a further run, with no atom moved. All the others leave it out.", "The hull is built from a list of measured and predicted phases of these elements, in the same method. Most of those were relaxed by a learned potential and then loosely by DFT, which in a few left the potential's cell as it was.", "In our tests the cohesive energies of 22 transition metals missed by 0.4 eV per atom on average, and a compound carries its elements' errors in proportion.", "Our list of phases has no other structure of this formula, so none was compared.", "The gap in r²SCAN is typically 20 to 30% too narrow, by our tests.", "With spin–orbit coupling a gap in r²SCAN is usually too narrow, so it needn't be nearer the real one than the gap without."], "values": {"formation_energy_eV_per_atom": -0.262, "energy_above_hull_meV_per_atom": 0, "cohesive_energy_eV_per_atom": 5.6, "band_gap_eV": 4.68, "gap_is_direct": false, "least_direct_gap_eV": 4.83, "density_g_per_cm3": 3.76, "volume_Å3_per_atom": 18.68, "magnetic_order": "none", "formation_energy_with_spin_orbit_eV_per_atom": -0.258, "band_gap_with_spin_orbit_eV": 4.49, "least_direct_gap_with_spin_orbit_eV": 4.65, "dimensions_of_bonding": 3, "is_polar": false, "nearest_neighbours_Å": {"C–N": 1.17, "Os–C": 2.02, "Zn–N": 2.12, "Cs–N": 3.79}, "neighbours": {"Cs": "12 N at 3.79 Å and 12 C at 3.81 Å", "Zn": "6 N at 2.12 Å [ZnN₆ octahedron]", "Os": "6 C at 2.02 Å [OsC₆ octahedron]", "C": "1 N at 1.17 Å, 1 Os at 2.02 Å (N–C–Os 180°) and 4 Cs at 3.81 Å", "N": "1 C at 1.17 Å, 1 Zn at 2.12 Å (C–N–Zn 180°) and 4 Cs at 3.79 Å"}, "lowest_mixture_of_other_formulas": [{"formula": "CsC2N3", "space_group": "P1", "share_of_atoms": 0.375, "formation_energy_eV_per_atom": -0.25, "structure_is_from": "our own calculations"}, {"formula": "ZnCN2", "space_group": "I-42d", "share_of_atoms": 0.25, "formation_energy_eV_per_atom": -0.149, "structure_is_from": "the Materials Project"}, {"formula": "Cs2CN2", "space_group": "C2/m", "share_of_atoms": 0.156, "formation_energy_eV_per_atom": -0.566, "structure_is_from": "the Materials Project"}, {"formula": "C", "share_of_atoms": 0.156}, {"formula": "Os", "share_of_atoms": 0.062}], "energy_above_that_mixture_meV_per_atom": -42}, "structure": {"cell": {"a": 10.614}, "sites": [["Cs", "8c", 0.25, 0.25, 0.25], ["Zn", "4a", 0, 0, 0], ["Os", "4b", 0.5, 0.5, 0.5], ["C", "24e", 0.31, 0, 0], ["N", "24e", 0.2, 0, 0]], "relaxed_in": "r²SCAN", "before_relaxation": {"source": "a calculated one from the Materials Cloud three-dimensional crystals database, as copied in the data set Massive Atomic Diversity", "space_group": "Fm-3m", "cell": {"a": 10.577}, "sites": [["Cs", "8c", 0.25, 0.25, 0.25], ["Zn", "4a", 0, 0, 0], ["Os", "4b", 0.5, 0.5, 0.5], ["C", "24e", 0.3105, 0, 0], ["N", "24e", 0.1993, 0, 0]]}}, "notes_on_the_results": {"notes": ["The formation energy is relative to bcc Cs, hcp Zn, hcp Os, graphite and N₂ molecules.", "The relaxed crystal is itself among the listed phases, one from our own calculations.", "No moments survive from a start with parallel spins.", "The band gap is indirect, from X to L. The least direct gap lies at X."]}, "run_times": {"relaxation_and_ground_state": ["r²SCAN single point, 3 runs (16 atoms): from 4 s (3×3×3 k-mesh) to 9 s (3×3×3 k-mesh, spin-polarised) on 4 vCPUs (AMD EPYC), summing to 21 s.", "r²SCAN relaxation (16 atoms, 3×3×3 k-mesh, 5 steps): 8 s on 4 vCPUs (AMD EPYC).", "r²SCAN single point with band energies, 2 runs (16 atoms, 3×3×3 k-mesh): 8 s (bands at 6 k-points) and 9 s (bands at 22 k-points) on 4 vCPUs (AMD EPYC).", "r²SCAN+SOC single point with band energies, 2 runs (16 atoms, 3×3×3 k-mesh): 6 s (bands at 8 k-points) and 8 s (with a search for the band edges over many further k-points) on 16 vCPUs.", "Together these used 6.8 vCPU-minutes."]}}